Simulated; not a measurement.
{"formula": "Sr2ZnN2", "space_group": "I4/mmm", "property": "shifts of the vibrations at Γ with pressure", "method": {"name": "harmonic modes at Γ, from force constants by perturbation theory in r²SCAN, in cells with 2% less and more volume, with the shape and atoms relaxed", "program": "The DFT code, with our own scripts for the modes and their slopes", "known_error": "In our tests on 14 insulators without moments, half of 62 measured slopes, all under 10 cm⁻¹ per GPa, were met within 0.4, and nine in ten within 1.1."}, "notes": ["A Grüneisen parameter is −d ln ν/d ln V, and a slope is that times the frequency over the bulk modulus, both at zero pressure and 0 K.", "In our tests, two codes' Grüneisen parameters differed by up to 0.15 for lines above 170 cm⁻¹, and mostly by up to 0.4 for those from 90 to 150, and none under 90 was compared. For a line near 90 cm⁻¹ that pressure softens fast, they were −5.9 and −4.4.", "Polar modes are taken at their transverse frequencies.", "The remaining notes are on the crystal's structure and ground state.", "The gap in r²SCAN is typically 20 to 30% too narrow, by our tests."], "structure": {"cell": {"a": 3.853, "c": 12.773}, "sites": [["Sr", "4e", 0, 0, 0.3415], ["Zn", "2a", 0, 0, 0], ["N", "4e", 0, 0, 0.1425]], "relaxed_in": "r²SCAN", "starting_structure": "a measured one from the Crystallography Open Database"}, "values": {"highest_mode_slope_cm-1_per_GPa": 6.0, "highest_mode_gruneisen_parameter": 0.65, "least_gruneisen_parameter_of_modes_from_50_cm-1": -0.1, "modes": [{"frequency_cm-1": 112, "symmetry": "Eg", "allowed_in": "Raman", "gruneisen_parameter": -0.1, "slope_cm-1_per_GPa": -0.1, "kinetic_energy_and_motion": "Sr 92%"}, {"frequency_cm-1": 134, "symmetry": "Eu", "allowed_in": "infrared", "gruneisen_parameter": 2.1, "slope_cm-1_per_GPa": 3.9, "kinetic_energy_and_motion": "Zn 62%, Sr 33%; shifts ZnN₂ groups"}, {"frequency_cm-1": 169, "symmetry": "A1g", "allowed_in": "Raman", "gruneisen_parameter": 0.9, "slope_cm-1_per_GPa": 2.1, "kinetic_energy_and_motion": "Sr 100%"}, {"frequency_cm-1": 196, "symmetry": "A2u", "allowed_in": "infrared", "gruneisen_parameter": 0.61, "slope_cm-1_per_GPa": 1.7, "kinetic_energy_and_motion": "Zn 48%, Sr 35%, N 18%; shifts ZnN₂ groups"}, {"frequency_cm-1": 200, "symmetry": "Eg", "allowed_in": "Raman", "gruneisen_parameter": 2.96, "slope_cm-1_per_GPa": 8.2, "kinetic_energy_and_motion": "N 92%; turns ZnN₂ groups"}, {"frequency_cm-1": 259, "symmetry": "Eu", "allowed_in": "infrared", "gruneisen_parameter": 1.37, "slope_cm-1_per_GPa": 5.0, "kinetic_energy_and_motion": "N 85%; bends ZnN₂ groups"}, {"frequency_cm-1": 662, "symmetry": "A2u", "allowed_in": "infrared", "gruneisen_parameter": 0.72, "slope_cm-1_per_GPa": 6.7, "kinetic_energy_and_motion": "N 72%, Zn 28%; stretches Zn–N antisymmetrically"}, {"frequency_cm-1": 670, "symmetry": "A1g", "allowed_in": "Raman", "gruneisen_parameter": 0.65, "slope_cm-1_per_GPa": 6.0, "kinetic_energy_and_motion": "N 100%; stretches Zn–N symmetrically"}], "bulk_modulus_GPa": 72, "percent_change_of_axes_for_1_percent_of_volume": {"a": 0.39, "c": 0.22}}, "ground_state": {"method": "r²SCAN", "program": "dft", "energy_above_hull_meV_per_atom": 0, "magnetic_order": "none"}, "notes_on_the_results": {"notes": ["A separate calculation of its harmonic spectrum, by frozen waves, found no imaginary mode at its own wavevectors."]}, "run_times": {"this_property": ["r²SCAN relaxation in a fixed cell, 5 runs (5 atoms, 400 k-points): from 6 s (1 step) to 13 s (4 steps) on 4 vCPUs (AMD EPYC), summing to 47 s.", "r²SCAN DFPT Γ-point phonons with their ground state, 3 runs (5 atoms, 243 k-points): 7 to 12 s each on 16 vCPUs (AMD EPYC), summing to 31 s.", "Together these used 11 vCPU-minutes."]}}